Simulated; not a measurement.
{"formula": "CoNi3", "space_group": "Cmmm", "property": "magnetic moments under pressure", "method": {"name": "r²SCAN, from cells of slightly less and more volume with the shape and atoms relaxed, at 0 K", "program": "dft", "known_error": "In our tests of r²SCAN on three strongly magnetic metals, the net moment's fall with pressure was within 12% of the measured one in two of them, but three times too small in YFe₂, and in 29 crystals whose d ln m/d ln V was 1 or more, another meta-GGA found no magnetic order in half, and typically differed by a factor of two in the rest."}, "notes": ["The remaining notes are on the crystal's structure and ground state.", "r²SCAN puts the magnetic metals Cr, Fe and Co too low in energy beside many of their compounds, so one that has been made can seem unstable, most of all where that element is among its competing phases.", "r²SCAN can give a metal moments that are too large, or that the real one lacks, and can choose the wrong order."], "values": {"log_moment_slope_with_log_volume": 0.56, "hydrostatic_bulk_modulus_GPa": 218}, "structure": {"cell": {"a": 4.898, "b": 7.058, "c": 2.449}, "sites": [["Co", "2a", 0, 0, 0], ["Ni", "2b", 0.5, 0, 0], ["Ni", "4f", 0.25, 0.25, 0.5]], "relaxed_in": "r²SCAN", "starting_structure": "a calculated one from the Alexandria database"}, "ground_state": {"method": "r²SCAN", "program": "dft", "energy_above_hull_meV_per_atom": 19, "magnetic_order": "ferromagnetic"}, "notes_on_the_results": {"notes": ["With 2% less and more volume (steps of 0.02 in ln V), and the shape and atoms relaxed, in the same magnetic order, the pressure changes by +4.56 and −4.14 GPa, which is a bulk modulus of 218 GPa. Each 1% of volume changes a by 0.32%, b by 0.35% and c by 0.33%.", "The integral of the spin density's size, which is 1.22 μB per atom, changes by −1.13% when squeezed and by +1.13% when stretched, so d ln m/d ln V is 0.56. The net moment changes by −0.035 and +0.035 μB per formula unit."]}, "run_times": {"this_property": ["r²SCAN relaxation in a fixed cell, 8 runs (4 atoms, 5,632 k-points, spin-polarised, 1 step): 26 to 65 s each on 16 vCPUs, summing to 5.2 min."]}}